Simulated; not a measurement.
{"property": "core-level binding energies and their shifts (XPS)", "surface": "bare NiAl(110)", "species": "SnCl4 (tin tetrachloride), adsorbed whole. Its Sn is bonded to 1 Ni of the surface; 4 of its Cl are each bonded to 1 Al of the surface.", "series": ["Core levels after adsorption of the compounds MCl4 on bare NiAl(110), changing the central atom M", "Core levels after adsorption of SnCl4 on bare silicides and aluminides, changing the compound"], "slab": "The slab was cut from the bulk crystal, with 4 atomic layers. The lowest 2 are held at the bulk's places. Here its cell has 32 Ni, 32 Al, Sn and 4 Cl in all, on 0.92 nm², which makes 1.08 of the added species per nm².", "definition": "A binding energy is the energy that takes one electron out of that atom's core shell, with the other electrons relaxed and the nuclei held, as in the main line of an X-ray photoelectron spectrum (XPS). It counts from the Fermi level. For a shift from a gas, the clean face's work function is added. A shift is this line less the other, so that a positive one is a higher binding energy. Its initial-state part is the change in the depth of the shell's Kohn–Sham level without a hole, and its final-state part is the rest, which is negative where the hole is better screened. Satellites, multiplets and vibrations are left out.", "method": "Plane-wave PAW DFT in VASP 6.6.1, in r²SCAN, RPBE and PBEsol, all on that one structure, with a cutoff of 450 eV, real-space projectors, Gaussian smearing of 0.15 eV, a Γ-centred 3×3 mesh, and the Coulomb kernel cut off across the vacuum. The PAW files are Ni, Al_GW, Sn_d and Cl_GW. Each energy is the difference of two self-consistent total energies, with and without the hole (ΔSCF). The hole is spherical and has no spin, and the rest of the core is frozen. The runs have no spin. The electron goes to the Fermi level. Our own classical correction, for a charge and its mirror image with the calculated dipole, takes out the repulsion of the hole's periodic images. Charges are Bader's, from critic2, and count the hole's own. They're only a rough guide to a shift, since a hole makes its atom's basin swell, and the border between two atoms of one element moves easily. So a species' gain of Bader electrons overstates what the hole draws from the slab, most of all where its atom is bonded to the surface. A bond here is a distance within about 0.4 Å of the sum of two covalent radii.", "scale": "The calculation gives only differences, so each functional is made to match one measured line of each element, which no shift depends on: Sn 3d5/2 at 484.9 eV from the Fermi level in white tin (as given by the X-Ray Data Booklet); Cl 2p3/2 at 207.39 eV in HCl gas (as given by Beach, 1985); Ni 2p3/2 at 852.8 eV from the Fermi level in NiAl (as given by Hsu et al., 1988); Al 2p3/2 at 72.7 eV from the Fermi level in aluminium (as given by Preobrajenski et al., 2021).", "known_errors": "Our lab check was on faces of metals, clean and with atoms or small molecules. r²SCAN missed 19 measured shifts of the substrate's own top atoms by 0.07 eV on average, or 20% of their mean size (RPBE by 0.06 eV and PBEsol by 0.06 eV), and by 0.1 at most, and had the right sign in 15 of the 15 of 0.2 eV or more. It missed 34 binding energies by 0.20 eV on average, or 0.05% (RPBE by 0.26 eV and PBEsol by 0.27 eV), and by 0.7 at most. In a change of those from one species or surface to another it missed by 0.29 eV, or 23% of the changes' mean size. That met our own marks. It had no case like this one, with such a species on this sort of substrate, so these values' errors may be larger. The scale of Sn and Al is set in a metallic crystal, and carries over to other materials less well. On such scales r²SCAN's binding energies of gases were off from measurements by -0.1 to +0.1 eV for Sn, -1.2 to -0.3 eV for Ti, -1.1 to -0.3 eV for Cr, +0.3 to +0.4 eV for Fe and +0.2 to +0.9 eV for Co (at most 0.3%), and no other element was tested. A distance between such a line and another element's has that error too, and shifts between like compounds should be surer. On the molecules by which we chose the PAW files, r²SCAN's shifts differed on average from those of all-electron PySCF, whose whole core relaxes, by 0.03 eV for Sn (1%; 5 molecules; 0.17 eV in the final-state part alone), 0.09 eV for Cl (3%; 7 molecules; 0.03 eV in the final-state part alone), 0.08 eV for Ni (8%; 3 molecules; 0.23 eV in the final-state part alone) and 0.15 eV for Al (6%; 6 molecules; 0.09 eV in the final-state part alone). In tests on Al, Cu or Ru, a line moved by 0.02 eV on average and 0.07 at most with the holes twice as far apart, at the same coverage (6 holes, in PBEsol); by 0.01 eV on average and 0.02 at most with a finer k-mesh (6 holes, in PBEsol); by 0.04 eV on average and 0.14 at most with a cutoff of 600 eV and exact projectors (6 holes, in r²SCAN). At the top of a tall species the holes' distance moved one by 0.11 eV. No thicker slab of a metal was tested. No shift of a surface species from a free molecule was checked against measurements, and such a one also has the error of the face's vacuum level. The lines are for this coverage, and include the field of the species in the other cells. In three PBEsol tests outside metals, a quarter of the coverage moved a line by 0.14 to 0.37 eV, or 14 to 27% of the species' change to the vacuum level. A line also depends on its structure: bonds 0.02 Å shorter moved one molecule's Hf 4f by 0.22 eV.", "doubts_on_the_structure": ["It counts as whole, but has 4 Sn–Cl bonds stretched by over 18%, and so has gone part of the way to a reaction."], "substrate": {"about": "Its own lines are of a hole in a supercell of 128 atoms of the bulk crystal, at the slab's calculated lattice. The scales' crystals have lattices of their own, so even a pure metal's line can differ a little from the one that sets its scale.", "binding_energy_eV": {"Ni 2p3/2": {"r²SCAN": 852.87, "RPBE": 852.87, "PBEsol": 852.87}, "Al 2p3/2": {"r²SCAN": 72.42, "RPBE": 72.48, "PBEsol": 72.46}}, "clean_face's_work_function_eV": {"r²SCAN": 4.83, "RPBE": 4.62, "PBEsol": 4.81}, "work_function_with_the_species_in_r²SCAN_eV": 5.22}, "lines": [{"line": "Sn 3d5/2", "atom": "Sn1", "which_is": "Sn in SnCl4, bonded to Ni of the surface", "atoms_like_it_with_itself": 1, "bond_lengths_ang": {"surface Ni": [2.61]}, "height_over_the_clean_face's_outermost_heavy_atom_ang": 2.4, "binding_energy_eV": {"r²SCAN": 485.66, "RPBE": 485.59, "PBEsol": 485.56}, "shifts": [{"from": "free SnCl4's Sn bonded to 4 Cl", "eV": {"r²SCAN": -4.51, "RPBE": -4.47, "PBEsol": -4.34}, "initial-state_part_in_r²SCAN_eV": -1.8, "final-state_part_in_r²SCAN_eV": -2.71}], "in_r²SCAN": {"bader_charge_without_and_with_the_hole_e": [0.98, 0.94], "species'_gain_of_bader_electrons_with_the_hole": 0.93, "correction_for_the_hole's_images_already_included_eV": -0.01}}, {"line": "Cl 2p3/2", "atom": "Cl2", "which_is": "Cl in SnCl4, bonded to Al of the surface", "atoms_like_it_with_itself": 4, "bond_lengths_ang": {"surface Al": [2.26]}, "height_over_the_clean_face's_outermost_heavy_atom_ang": 2.4, "binding_energy_eV": {"r²SCAN": 198.06, "RPBE": 198.13, "PBEsol": 198.16}, "shifts": [{"from": "free SnCl4's Cl bonded to Sn", "eV": {"r²SCAN": -3.39, "RPBE": -3.42, "PBEsol": -3.29}, "initial-state_part_in_r²SCAN_eV": -0.82, "final-state_part_in_r²SCAN_eV": -2.57}], "in_r²SCAN": {"bader_charge_without_and_with_the_hole_e": [-0.77, -0.1], "species'_gain_of_bader_electrons_with_the_hole": 0.49, "correction_for_the_hole's_images_already_included_eV": -0.02}}, {"line": "Ni 2p3/2", "atom": "Ni3", "which_is": "surface Ni bonded to 6 Al and 4 Ni, and to Sn of the species", "atoms_like_it_with_itself": 1, "bond_lengths_ang": {"Al": [2.4, 2.4, 2.49, 2.49, 2.5, 2.5], "Ni": [2.75, 2.75, 2.93, 2.93], "species Sn": [2.61]}, "height_over_the_clean_face's_outermost_heavy_atom_ang": -0.2, "binding_energy_eV": {"r²SCAN": 853.05, "RPBE": 853.01, "PBEsol": 852.99}, "shifts": [{"from": "the substrate's own line", "eV": {"r²SCAN": 0.18, "RPBE": 0.14, "PBEsol": 0.12}, "initial-state_part_in_r²SCAN_eV": 0.12, "final-state_part_in_r²SCAN_eV": 0.06}], "in_r²SCAN": {"bader_charge_without_and_with_the_hole_e": [-2.0, -1.24], "correction_for_the_hole's_images_already_included_eV": 0.0}}, {"line": "Al 2p3/2", "atom": "Al4", "which_is": "surface Al bonded to 6 Ni and 3 Al, and to Cl of the species", "atoms_like_it_with_itself": 4, "bond_lengths_ang": {"Ni": [2.49, 2.5, 2.51, 2.54, 2.61, 2.61], "Al": [2.88, 2.91, 3.0], "species Cl": [2.26]}, "height_over_the_clean_face's_outermost_heavy_atom_ang": 0.1, "binding_energy_eV": {"r²SCAN": 72.75, "RPBE": 72.8, "PBEsol": 72.78}, "shifts": [{"from": "the substrate's own line", "eV": {"r²SCAN": 0.33, "RPBE": 0.32, "PBEsol": 0.32}, "initial-state_part_in_r²SCAN_eV": 0.41, "final-state_part_in_r²SCAN_eV": -0.08}], "in_r²SCAN": {"bader_charge_without_and_with_the_hole_e": [1.8, 0.4], "correction_for_the_hole's_images_already_included_eV": 0.0}}], "agreement_of_the_functionals": {"shifts_whose_sign_they_agree_on": 4, "shifts_whose_sign_they_disagree_on": 0, "their_mean_span": "0.09 eV, or 4% of the shifts' mean size"}, "clean_face's_top_atoms'_binding_energies_in_r²SCAN_eV": ["Al bonded to 6 Ni and 4 Al, 0.0 Å deep: 72.25", "Ni bonded to 6 Al and 4 Ni, 0.2 Å deep: 852.50", "Al bonded to 8 Ni and 6 Al, 2.1 Å deep: 72.27", "Ni bonded to 8 Al and 6 Ni, 2.1 Å deep: 852.83"], "structure": {"about": "In Å, with z along the outward normal. The atoms with lines are numbered, and the rest of the species and the slab's nearest atoms follow.", "cell_ang": [[11.43, 0.0, 0.0], [-5.715, 8.082, 0.0], [0.0, 0.0, 19.0]], "atoms": ["Sn1 0.00 0.00 0.00", "Cl2 1.88 2.18 -0.08", "Ni3 0.00 0.00 -2.61", "Al4 -1.44 2.01 -2.31", "Cl -1.88 -2.19 -0.08", "Cl -1.93 2.18 -0.10", "Cl 1.92 -2.16 -0.10", "Al 1.45 2.01 -2.29", "Al -1.44 -2.01 -2.30", "Al 1.44 -2.01 -2.31", "Al -1.43 0.00 -4.53", "Al 1.43 0.00 -4.53", "Ni -2.86 4.04 -2.69", "Ni 0.01 4.03 -2.69", "Ni -2.93 0.00 -2.69", "Ni -2.83 2.02 -4.51", "Ni 0.01 2.01 -4.49", "Ni 0.00 -2.01 -4.49", "Al -4.34 2.02 -2.48", "Ni 2.93 0.00 -2.69", "Al -1.43 4.05 -4.56", "Ni 2.86 4.04 -2.69", "Al -1.37 6.06 -2.48", "Al 1.38 6.06 -2.47", "Al 4.34 2.03 -2.47"]}, "run_times": ["the ground state of a slab in VASP, in PBEsol and then RPBE and then r²SCAN (69 atoms): 1,007 s on 16 vCPUs (AMD EPYC).", "a core hole of a slab in VASP, in PBEsol and then RPBE and then r²SCAN, 4 runs (69 atoms): 1,122 to 1,281 s each on 16 vCPUs (AMD EPYC)."]}